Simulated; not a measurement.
{"formula": "CsAuPaTe3", "space_group": "Cmcm", "property": "refractive index and optical absorption", "method": {"name": "r²SCAN+rVV10 by independent particles, moved to HSE06's gap, without excitons, local fields, phonons or spin–orbit coupling", "program": "dft", "known_error": "We have no test on magnets, and in our tests on 54 other crystals with direct gaps over 1.2 eV, it missed the refractive index measured below the gap by 3% on average."}, "notes": ["Spin–orbit coupling, which is left out, splits a partly filled f shell, and may change the gap and this spectrum markedly.", "The onsets share the error of HSE06's gap. We have no test on such magnets, and in our tests on four magnetic dioxides of actinides HSE06 missed the measured gap by 0.3 eV on average.", "The remaining notes are on the crystal's structure and ground state.", "Few compounds of Pa have been made, so a missing competing phase is likelier than usual.", "A partly filled 5f shell has several states in r²SCAN, and a calculation can end in one that is up to 0.1 eV per atom above the lowest, with another gap and another ranking of the magnetic orders.", "With moments on an open 5f shell, the gap in r²SCAN+rVV10 was typically one to two thirds of HSE06's in our tests, both without spin–orbit coupling, which may narrow them.", "With spin–orbit coupling a gap in r²SCAN+rVV10 is usually too narrow, so it needn't be nearer the real one than the gap without.", "r²SCAN+rVV10 can choose the wrong magnetic order, or give one to a crystal that really has none."], "caution": "Some of these results are doubtful; see the notes after them.", "structure": {"cell": {"a": 4.446, "b": 16.678, "c": 11.502}, "sites": [["Cs", "4c", 0, 0.2503, 0.25], ["Au", "4c", 0, 0.5375, 0.25], ["Pa", "4a", 0, 0, 0], ["Te", "4c", 0, 0.9345, 0.25], ["Te", "8f", 0, 0.3736, 0.5483]], "relaxed_in": "r²SCAN+rVV10", "starting_structure": "a guess, made by putting other elements into another crystal's structure, and relaxing or resizing it with learned potentials"}, "values": {"refractive_index_at_long_wavelengths": 2.67, "electronic_permittivity": 7.12, "refractive_index_at_589_nm": 2.95, "refractive_index_at_589_nm_by_polarisation": {"along a": 2.99, "along b": 2.71, "along c": 3.14}, "birefringence_at_long_wavelengths": 0.281, "birefringence_at_589_nm": 0.433, "abbe_number": null, "onset_of_direct_absorption_at_1_per_μm_eV": 1.77, "onset_above_band_gap_eV": 0.08, "onset_of_direct_absorption_at_10_per_μm_eV": 2.91, "direct_absorption_at_589_nm_per_μm": 1.7, "efficiency_of_an_ideal_solar_cell_0.5_μm_thick_by_direct_absorption_percent": 20.8}, "ground_state": {"method": "r²SCAN+rVV10", "program": "dft", "energy_above_hull_meV_per_atom": 0, "magnetic_order": "antiferromagnetic"}, "notes_on_the_results": {"notes": ["Every transition is moved up by 0.92 eV, which makes the least direct gap 1.70 eV, as in HSE06. That is also its band gap, to within 0.02 eV.", "The transition across r²SCAN+rVV10's least direct gap is forbidden or nearly so: its Kane energy 2|p|²/m is under 0.01 eV. The first transition at that point whose mean Kane energy is 1 eV or more lies 2.04 eV higher.", "Some polarisation reaches 1 per μm at 1.71 eV, and at 2.40 eV all of them do, a spread of 0.69 eV. By axis, it is first reached at 1.82 eV along a, 2.37 eV along b and 1.71 eV along c. In between, the strongest absorption falls back to 0.65 per μm, at 2.00 eV.", "Up to 9 eV, the mean ε₂, smoothed by 0.1 eV, has peaks of 0.41 at 1.9 eV, 9.3 at 3.7 eV, 9.9 at 4.4 eV and 8.0 at 6.7 eV.", "Light of 589 nm lies above the direct gap, so the index there is the real part of a complex one, which we haven't tested and which can change fast with the wavelength. The mean index rises by 0.2721 from 656 to 486 nm, for an Abbe number of 7.2, which doesn't count, since the crystal absorbs at or near those wavelengths.", "Sunlight (AM1.5G) offers 22.7 mA/cm² above the band gap of 1.69 eV, of which a film 500 nm thick on a mirror, with no reflection at its front, absorbs 16.3. With only the radiative loss of a perfect absorber with that gap, a film's efficiency would be 20.8%. That is as uncertain as the absorption near the edge.", "The shift exceeds the gap that it corrects, so the strength of the absorption near the edge is uncertain. Where that absorption is strong, the index is uncertain too, even at long wavelengths. In a magnet one shift for all transitions is crude, and those within an ion's own shell, which colour many such crystals, are missing. With Pa, spin–orbit coupling could lower the edge by anything from almost nothing to about 1.2 eV, and no value from this spectrum is corrected for that. If p, d or f levels of Au, Pa and Te form a band edge, spin–orbit coupling mixes them, which can brighten a weak or forbidden transition, though not one that parity forbids, and can shrink the spread between polarisations. r²SCAN+rVV10 misplaces the f levels of Pa, so the transitions from or to them are unreliable.", "The remaining notes are on the crystal's structure and ground state.", "The ground state's moments on protactinium are the spins alone, without the orbital moments that spin–orbit coupling brings. The real moments on protactinium, and their order, may be quite different, or they may vanish.", "The ground state's band edges weren't searched for again with spin–orbit coupling, so its gap with that may be too wide."]}, "run_times": {"this_property": ["HSE06 single point with band energies, with its SCF unconverged (24 atoms, 8 k-points, bands at 7 k-points, spin-polarised): 8.0 min on 32 vCPUs (Intel Xeon).", "HSE06 single point with band energies, 2 runs (24 atoms, 8 k-points, bands at 7 k-points, spin-polarised): 17 to 80 min each on 32 vCPUs (Intel Xeon).", "PBEsol+U single point, 2 runs (24 atoms, 4 k-points, spin-polarised): 46 s to 16 min each on 4 vCPUs (Intel Xeon).", "PBEsol+U search for the lowest filling of the orbitals (24 atoms, 4 k-points, spin-polarised, light settings): 24 min on 4 vCPUs (Intel Xeon).", "r²SCAN+rVV10 single point with independent-particle optics, 2 runs (24 atoms, 48 k-points, spin-polarised): 7.8 min (1 k-point for the optics, 89 empty bands) and 1.8 h (193 empty bands, k·p interpolation between the k-points) on 16 vCPUs (Intel Xeon).", "Together these used 89 vCPU-hours."]}}